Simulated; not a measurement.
{"material": "amorphous Mg₃₆Al₃₃Si₃₁ oxide", "family": "silicate glasses and oxynitrides", "design": {"base": "Si", "second": "Al", "second_percent": 33, "third": "Mg", "third_percent": 36, "fourth": null, "fourth_percent": 0, "nitrogen": 0}, "nominal_atomic_percent": {"Al": 13.33, "Mg": 14.55, "O": 59.6, "Si": 12.53}, "method": "One cell of this glass, which learned potentials quenched from the melt and DFT then relaxed. One cell's values scatter about the glass's. Springs kept the hot anions from pairing. So fast a quench leaves more disorder than a real glass has, and the composition may really crystallise or unmix. VASP then calculated the cells in r²SCAN+rVV10 at one k-point, without spin. A cell counts as relaxed if no force is over 0.15 eV/Å. A learned potential proposes how the ions follow a strain or a field, and directions in which it slides are pinned. That can leave one cell's modulus a fifth too high. The moduli are Voigt's averages, an upper bound. Neighbours are counted within 1.32 times the cation's usual distance to its three nearest anions, and their means are over the cations. The mean bond length averages each kind of bond's median. The formation energy is from the elements' crystals and molecules, whose runs had their own cutoff and k-meshes, with no correction. The electrons' responses are plain r²SCAN's. The spectrum is of independent electrons on a finer mesh, with the empty bands raised by HSE06's shift. Tauc's line is fitted where α is 30,000 to 200,000 per cm, and no gap is given where it ends well below the cells' lowest transitions. The index is at 633 nm, from ε∞ in a finite field, with that spectrum's dispersion.", "check_against_measurements": {"summary": "Against measurements on dense films and bulk glasses of oxides and oxynitrides, this method's mean error, and its root-mean-square error in a change, were: density 1% low and 5% (45 cases); Young's modulus 18% low and 21% (29 cases); index 1% high and 3% (34 cases); dielectric constant κ 3% low and 37% (76 cases); Tauc gap 13% low and 23% (31 cases, and 1 with no value). Over amorphous materials of all sorts, they were 1% high and 2% for 50 bond lengths, and 1% high and 13% for 53 coordination numbers. No formation energy or thermal conductivity was compared.", "properties": {"density": {"bar": "met", "least_change_taken_as_resolved": "12%"}, "Young's modulus": {"bar": "missed, with an error in a change of 21% (23% among films), against a bar of 11% and 64% for predicting no change", "least_change_taken_as_resolved": "26%"}, "refractive index": {"bar": "missed, with an error in a change of 4.1% among films, against a bar of 3.5% and 19% for predicting no change", "least_change_taken_as_resolved": "7%"}, "dielectric constant κ": {"bar": "missed, with an error in a change of 37% (45% among films), against a bar of 15% and 90% for predicting no change", "least_change_taken_as_resolved": "57%"}, "Tauc gap": {"bar": "missed, with an error in a change of 23%, against a bar of 9% and 39% for predicting no change", "least_change_taken_as_resolved": "26%"}, "mean bond length": {"bar": "missed, with an error in a change of 2.7% among films, against a bar of 2% and 22% for predicting no change", "least_change_taken_as_resolved": "4%"}, "mean coordination number": {"bar": "missed, with an error in a change of 13% (15% among films), against a bar of 10% and 69% for predicting no change", "least_change_taken_as_resolved": "17%"}}}, "atoms_in_the_cell": {"Al": 14, "Mg": 15, "O": 62, "Si": 13}, "density_g_per_cm3": 2.921, "youngs_modulus_gpa": 102.764, "mean_coordination": 4.333, "mean_bond_length_angstrom": 1.836, "formation_energy_ev_per_atom": -3.068, "bulk_modulus_gpa": 78.509, "shear_modulus_gpa": 40.085, "failures": [], "structure_from_the_learned_potential": {"cubic_cell_side_angstrom": 10.618, "positions_angstrom": {"Al": [[6.422, 5.209, 5.08], [10.429, 6.197, 4.123], [4.846, 3.382, 7.156], [7.51, 10.046, 9.18], [8.231, 5.149, 8.869], [10.597, 3.984, 10.119], [6.556, 9.939, 4.089], [4.291, 5.29, 3.036], [8.903, 3.612, 3.92], [7.558, 2.191, 7.806], [1.343, 7.885, 2.334], [6.424, 2.095, 5.054], [3.17, 7.627, 7.605], [6.78, 3.992, 1.616]], "Mg": [[7.593, 0.696, 1.613], [8.605, 10.401, 6.514], [4.785, 9.308, 10.353], [5.189, 2.023, 2.326], [9.003, 5.989, 1.328], [10.121, 4.262, 6.853], [3.571, 0.793, 5.208], [10.421, 1.451, 8.486], [7.635, 8.477, 1.519], [5.96, 6.658, 7.265], [1.249, 9.042, 5.086], [2.288, 2.954, 3.817], [9.722, 10.422, 3.373], [2.841, 6.689, 10.575], [5.31, 2.742, 10.162]], "O": [[9.903, 4.731, 4.87], [2.587, 6.204, 8.635], [0.738, 4.096, 8.544], [8.304, 8.779, 8.2], [5.867, 4.634, 0.143], [10.53, 2.227, 10.301], [2.985, 4.817, 4.235], [3.05, 9.717, 4.317], [3.659, 9.914, 1.594], [8.423, 3.703, 7.938], [9.333, 6.13, 7.927], [0.541, 6.178, 2.455], [6.918, 9.819, 0.2], [1.334, 0.42, 8.419], [5.942, 10.269, 8.417], [1.961, 8.8, 6.955], [7.511, 1.413, 6.234], [1.26, 6.859, 4.861], [1.39, 8.023, 0.564], [1.698, 1.696, 5.129], [1.119, 3.599, 2.48], [0.474, 9.035, 3.23], [3.104, 5.397, 1.653], [8.981, 7.146, 3.859], [1.128, 5.051, 0.243], [3.048, 7.67, 2.726], [9.511, 0.989, 1.778], [4.778, 2.414, 5.663], [3.42, 1.548, 3.003], [9.744, 2.078, 4.181], [3.416, 3.721, 8.128], [7.09, 6.64, 1.092], [9.708, 7.949, 6.254], [5.514, 6.09, 3.925], [7.915, 9.807, 2.874], [3.505, 6.608, 6.191], [0.084, 8.095, 8.919], [7.684, 9.129, 5.298], [5.49, 10.311, 5.601], [3.146, 8.991, 9.112], [10.321, 10.559, 5.434], [10.396, 10.158, 10.464], [1.513, 0.848, 1.279], [4.883, 8.264, 7.326], [8.358, 4.356, 2.385], [5.922, 2.596, 8.338], [4.795, 7.235, 10.468], [5.618, 4.852, 6.618], [6.811, 6.227, 9.023], [1.623, 4.861, 6.466], [6.693, 2.318, 1.001], [3.661, 0.096, 7.213], [10.292, 2.274, 6.75], [9.399, 7.863, 0.692], [9.065, 4.799, 10.364], [4.061, 1.598, 0.524], [8.465, 0.814, 8.57], [7.383, 6.558, 5.87], [5.425, 8.95, 3.172], [7.277, 3.662, 4.723], [6.387, 1.113, 3.589], [5.294, 3.898, 2.605]], "Si": [[3.831, 9.038, 3.084], [1.538, 4.938, 1.787], [8.375, 7.68, 5.255], [5.095, 9.874, 7.094], [3.078, 0.852, 1.554], [0.11, 1.547, 5.392], [2.412, 5.824, 5.382], [2.392, 9.989, 8.026], [6.077, 6.243, 10.517], [0.026, 0.934, 0.684], [9.52, 7.725, 7.882], [2.162, 4.711, 8.03], [10.61, 8.538, 10.491]]}}, "structure_relaxed_by_dft": {"cubic_cell_side_angstrom": 10.607, "positions_angstrom": {"Al": [[6.418, 5.2, 5.072], [10.421, 6.195, 4.119], [4.836, 3.372, 7.15], [7.51, 10.035, 9.172], [8.217, 5.144, 8.856], [10.581, 3.988, 10.119], [6.549, 9.926, 4.086], [4.295, 5.294, 3.032], [8.897, 3.606, 3.911], [7.548, 2.183, 7.803], [1.342, 7.875, 2.34], [6.419, 2.089, 5.05], [3.157, 7.628, 7.608], [6.779, 3.985, 1.604]], "Mg": [[7.581, 0.691, 1.61], [8.597, 10.389, 6.521], [4.775, 9.293, 10.34], [5.186, 2.027, 2.326], [8.99, 5.986, 1.329], [10.104, 4.267, 6.843], [3.569, 0.79, 5.196], [10.414, 1.484, 8.476], [7.626, 8.465, 1.518], [5.933, 6.648, 7.247], [1.238, 9.035, 5.086], [2.295, 2.951, 3.821], [9.707, 10.403, 3.373], [2.829, 6.681, 10.563], [5.301, 2.734, 10.151]], "O": [[9.894, 4.727, 4.862], [2.577, 6.2, 8.628], [0.729, 4.086, 8.541], [8.312, 8.781, 8.18], [5.862, 4.626, 0.133], [10.513, 2.232, 10.297], [2.988, 4.818, 4.227], [3.038, 9.704, 4.319], [3.649, 9.89, 1.601], [8.413, 3.692, 7.938], [9.326, 6.116, 7.914], [0.55, 6.169, 2.457], [6.902, 9.801, 0.198], [1.332, 0.443, 8.416], [5.954, 10.266, 8.396], [1.953, 8.803, 6.945], [7.504, 1.408, 6.231], [1.262, 6.855, 4.856], [1.394, 8.02, 0.572], [1.703, 1.687, 5.124], [1.129, 3.584, 2.472], [0.464, 9.019, 3.235], [3.113, 5.391, 1.645], [8.968, 7.136, 3.84], [1.126, 5.061, 0.242], [3.042, 7.646, 2.739], [9.494, 0.985, 1.782], [4.772, 2.411, 5.652], [3.424, 1.538, 3.011], [9.741, 2.073, 4.168], [3.414, 3.719, 8.127], [7.083, 6.634, 1.086], [9.707, 7.932, 6.233], [5.509, 6.098, 3.93], [7.904, 9.794, 2.871], [3.508, 6.605, 6.2], [0.094, 8.082, 8.907], [7.677, 9.124, 5.295], [5.482, 10.306, 5.582], [3.141, 8.99, 9.103], [10.309, 10.546, 5.438], [10.386, 10.15, 10.452], [1.51, 0.845, 1.288], [4.875, 8.264, 7.323], [8.354, 4.349, 2.377], [5.913, 2.582, 8.328], [4.78, 7.225, 10.451], [5.617, 4.836, 6.608], [6.802, 6.228, 9.005], [1.62, 4.857, 6.459], [6.687, 2.309, 0.995], [3.659, 0.104, 7.205], [10.283, 2.285, 6.738], [9.39, 7.851, 0.689], [9.048, 4.804, 10.354], [4.062, 1.586, 0.528], [8.463, 0.82, 8.573], [7.378, 6.547, 5.865], [5.42, 8.936, 3.176], [7.273, 3.654, 4.715], [6.383, 1.111, 3.581], [5.296, 3.901, 2.599]], "Si": [[3.826, 9.019, 3.09], [1.546, 4.93, 1.785], [8.364, 7.671, 5.242], [5.094, 9.872, 7.081], [3.074, 0.842, 1.562], [0.112, 1.546, 5.386], [2.417, 5.823, 5.379], [2.385, 9.993, 8.019], [6.066, 6.237, 10.499], [0.023, 0.939, 0.688], [9.52, 7.713, 7.865], [2.152, 4.704, 8.027], [10.604, 8.531, 10.48]]}}, "run_times": ["melt and quench on the learned potential PET-MAD-S 1.6 (with VASP's single points, to correct its pressure), 6 runs (99 to 104 atoms): 6,436 to 7,149 s each on 4 vCPUs (AMD EPYC).", "r²SCAN+rVV10 relaxation in VASP, 6 runs (99 to 104 atoms): 206 to 388 s each on 16 vCPUs (AMD EPYC, Intel Xeon).", "r²SCAN response to a field in VASP, 4 runs (104 atoms): 504 to 1,086 s each on 16 vCPUs (AMD EPYC, Intel Xeon).", "r²SCAN+rVV10 force constants in VASP, 4 runs (104 atoms): 463 to 647 s each on 16 vCPUs (AMD EPYC, Intel Xeon).", "r²SCAN+rVV10 elastic constants in VASP, 6 runs (99 to 104 atoms): 542 to 766 s each on 16 vCPUs (AMD EPYC, Intel Xeon).", "HSE06 levels in VASP, 4 runs (104 atoms): 109 to 184 s each on 16 vCPUs (AMD EPYC, Intel Xeon).", "r²SCAN optical spectrum in VASP, 4 runs (104 atoms): 435 to 548 s each on 16 vCPUs (AMD EPYC, Intel Xeon)."]}